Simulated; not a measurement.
{"formula": "Ca2InAlS5", "space_group": "Cmc2_1", "property": "electric field gradients and quadrupole couplings", "method": {"name": "r²SCAN", "program": "dft", "known_error": "In our tests on 74 crystals, 83 quadrupole couplings of various elements lay typically 10% from the measured ones, and within 25% four times in five, though small ones can be far off."}, "notes": ["The gradients are for atoms at rest. Vzz is the tensor's principal value of largest size. A coupling is the size of eQVzz/h, for the isotope's tabulated quadrupole moment Q (Stone, IAEA, INDC(NDS)-0833, 2021). A site's number counts its element's sites in the structure's order.", "Spin–orbit coupling is left out, which can move the gradients at and beside In. In our tests it moved some heavy elements' by next to nothing, and Bi's in Bi₂Se₃ by over half.", "The remaining notes are on the crystal's structure and ground state.", "The gap in r²SCAN is typically 20 to 30% too narrow, by our tests."], "caution": "Some of these results are doubtful; see the notes after them.", "structure": {"cell": {"a": 3.785, "b": 17.015, "c": 12.076}, "sites": [["Ca", "4a", 0, 0.106, 0], ["Ca", "4a", 0, 0.1275, 0.3491], ["In", "4a", 0, 0.2147, 0.634], ["Al", "4a", 0, 0.4409, 0.2347], ["S", "4a", 0, 0.045, 0.6301], ["S", "4a", 0, 0.2824, 0.987], ["S", "4a", 0, 0.3127, 0.284], ["S", "4a", 0, 0.3609, 0.6675], ["S", "4a", 0, 0.4981, 0.8955]], "relaxed_in": "r²SCAN", "starting_structure": "a calculated one from the Alexandria database"}, "values": {"sites": {"Ca1": {"Vzz_1e21_V_per_m2": -1.74, "asymmetry": 1.0, "isotope": "43Ca", "quadrupole_coupling_size_MHz": 1.72, "highest_NQR_line_MHz": 0.329}, "Ca2": {"Vzz_1e21_V_per_m2": -1.5, "asymmetry": 0.35, "isotope": "43Ca", "quadrupole_coupling_size_MHz": 1.48, "highest_NQR_line_MHz": 0.312}, "In": {"Vzz_1e21_V_per_m2": 2.59, "asymmetry": 0.26, "isotope": "115In", "quadrupole_coupling_size_MHz": 48.3, "highest_NQR_line_MHz": 8.0}, "Al": {"Vzz_1e21_V_per_m2": -1.38, "asymmetry": 0.65, "Vzz_axis": "towards a neighbouring S", "isotope": "27Al", "quadrupole_coupling_size_MHz": 4.88, "highest_NQR_line_MHz": 1.37}, "S1": {"Vzz_1e21_V_per_m2": 5.53, "asymmetry": 0.28, "isotope": "33S", "quadrupole_coupling_size_MHz": 9.28, "highest_NQR_line_MHz": 4.7}, "S2": {"Vzz_1e21_V_per_m2": -6.48, "asymmetry": 0.63, "isotope": "33S", "quadrupole_coupling_size_MHz": 10.9, "highest_NQR_line_MHz": 5.78}, "S3": {"Vzz_1e21_V_per_m2": -1.66, "asymmetry": 0.78, "isotope": "33S", "quadrupole_coupling_size_MHz": 2.79, "highest_NQR_line_MHz": 1.53}, "S4": {"Vzz_1e21_V_per_m2": 6.29, "asymmetry": 0.5, "isotope": "33S", "quadrupole_coupling_size_MHz": 10.6, "highest_NQR_line_MHz": 5.5}, "S5": {"Vzz_1e21_V_per_m2": 3.78, "asymmetry": 0.34, "isotope": "33S", "quadrupole_coupling_size_MHz": 6.35, "highest_NQR_line_MHz": 3.23}}}, "ground_state": {"method": "r²SCAN", "program": "dft", "energy_above_hull_meV_per_atom": 37, "magnetic_order": "none"}, "notes_on_the_results": {"notes": ["By Löwdin's projections, Al's p orbital along the axis of Vzz holds 0.55 electrons, and the two across it 0.54 each on average. These counts move charge from anions to cations, so they compare only between sites with like neighbours, and to about 0.03 electron. In our tests an imbalance of under 0.2 electron followed the gradient poorly.", "Where the asymmetry is near 1, Vzz's sign and axis say little."]}, "run_times": {"this_property": ["r²SCAN single point with electric field gradients (18 atoms, 120 k-points): 32 s on 4 vCPUs (AMD EPYC).", "r²SCAN single point (18 atoms, 120 k-points): 61 s on 4 vCPUs (AMD EPYC).", "Together these used 6.2 vCPU-minutes."]}}